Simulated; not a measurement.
{"material": "amorphous Sn₆₅Al₂₆Mg₉ oxide", "nominal_atomic_percent": {"Al": 9.35, "Mg": 3.24, "O": 64.03, "Sn": 23.38}, "how_its_cells_were_made": "The learned potential PET-MAD-S 1.6 cooled 6 melts of about 100 atoms (starting temperature 3300 to 3800 K) at 72 to 83 K/ps, with its pressure corrected to DFT's, to 45% of their starting temperature, and then to 300 K in a few ps. VASP, in r²SCAN+rVV10 without spin, then relaxed each glass's atoms and volume at 0 K. Springs kept the hot anions from pairing. So fast a quench leaves more disorder than a real glass has, and the composition may really crystallise or unmix.", "cell": "Number 2 of 6. One cell's values scatter about the glass's.", "atoms_in_the_cell": {"Al": 10, "Mg": 3, "O": 66, "Sn": 24}, "structure": {"method": "A learned potential's quench, last relaxed in r²SCAN+rVV10 by our DFT code.", "cubic_cell_side_angstrom": 10.666, "positions_angstrom": {"Al": [[7.03, 7.08, 9.63], [7.02, 5.78, 3.52], [2.38, 8.36, 0.77], [9.39, 6.41, 2.4], [10.06, 2.95, 6.23], [2.44, 9.75, 5.74], [1.37, 7.59, 4.2], [4.72, 10.59, 0.4], [9.45, 3.44, 3.06], [6.06, 0.47, 4.12]], "Mg": [[3.38, 9.69, 3.13], [7.4, 2.31, 8.25], [10.03, 2.6, 10.55]], "O": [[3.88, 4.65, 5.27], [10.38, 4.72, 5.99], [0.65, 6.62, 8.87], [0.51, 3.8, 2.97], [1.77, 0.65, 1.82], [5.44, 9.63, 3.53], [3.3, 7.85, 9.81], [2.16, 5.88, 3.67], [5.48, 6.81, 3.32], [7.52, 0.72, 3.18], [8.57, 3.39, 7.16], [4.2, 1.53, 0.97], [7.84, 7.36, 2.59], [9.93, 1.08, 6.35], [10.58, 6.05, 1.15], [4.88, 9.91, 6.95], [9.3, 9.51, 3.62], [1.24, 3.06, 0.38], [6.04, 0.92, 8.52], [9.07, 2.71, 4.61], [8.48, 10.61, 8.68], [5.24, 6.15, 9.02], [2.87, 6.78, 1.5], [2.94, 3.41, 2.63], [5.15, 4.67, 0.92], [10.66, 0.88, 3.56], [2.6, 4.99, 10.49], [9.28, 2.39, 1.69], [4.52, 2.7, 6.79], [0.2, 9.48, 8.14], [7.83, 5.64, 0.2], [8.09, 2.35, 10.09], [9.26, 10.38, 0.97], [3.17, 8.36, 4.59], [7.91, 9.63, 5.77], [8.72, 7.92, 10.11], [3.88, 9.31, 1.31], [3.63, 10.64, 9.65], [1.57, 8.68, 2.69], [2.67, 0.29, 4.38], [2.39, 0.49, 6.96], [0.77, 8.95, 5.43], [7.75, 6.44, 5.06], [2.61, 8.65, 7.24], [8.54, 4.95, 2.91], [10.33, 7.04, 3.77], [6.4, 10.25, 0.87], [6.34, 8.43, 8.58], [1.36, 2.79, 5.31], [8.04, 6.04, 8.47], [6.05, 4.22, 3.61], [4.69, 6.76, 6.63], [6.41, 4.62, 6.35], [1.68, 6.64, 5.84], [0.4, 0.87, 9.8], [6.76, 1.26, 5.61], [6.58, 2.65, 1.42], [0.75, 9.05, 0.38], [4.94, 1.83, 3.82], [2.67, 4.79, 7.59], [2.91, 2.38, 9.04], [10.24, 4.27, 9.55], [0.54, 2.76, 7.73], [5.92, 3.61, 8.87], [5.88, 7.45, 0.42], [9.55, 7.29, 6.71]], "Sn": [[9.81, 9.61, 9.84], [1.77, 4.7, 5.55], [4.05, 6.58, 4.71], [4.84, 3.1, 2.22], [8.93, 0.65, 4.67], [6.18, 8.45, 2.1], [1.54, 4.01, 9.06], [4.76, 4.76, 7.54], [4.34, 8.17, 8.06], [4.18, 6.24, 0.08], [1.69, 4.94, 1.75], [6.84, 3.96, 10.57], [2.33, 1.41, 0.04], [9.67, 6.11, 9.88], [8.47, 5.34, 6.67], [5.77, 3.07, 5.26], [4.11, 1.07, 7.92], [0.62, 0.77, 7.77], [0.16, 10.01, 2.25], [9.03, 8.07, 4.97], [1.73, 1.92, 3.55], [0.8, 7.75, 7.26], [7.81, 1.11, 1.19], [6.93, 10.05, 7.54]]}}, "density": {"method": "The volume that VASP's r²SCAN+rVV10 gave after the learned potential's quench.", "known_error": "It was 4% from the measured density (root mean square) in 45 oxide glasses and dense films.", "g_per_cm3": 5.81}, "thermal_conductivity": {"method": "Calculated by the harmonic theory of Allen and Feldman, in r²SCAN+rVV10 without spin, by our plane-wave PAW DFT code. That relaxed the cell's atoms again at its volume, to 0.003 eV/Å, and found its force constants by perturbation theory, at 500 eV and Γ. They were interpolated to 4×4×4 wavevectors, with the long-ranged forces of the Born charges. A mode's diffusivity sums its couplings to the others by the heat flux, and we gave that sum's delta function a Gaussian's standard deviation of 1.2 meV, which is four spacings of the lower half of the modes. The modes have Bose–Einstein statistics, and the structure is frozen at every temperature. Anharmonicity, the long free paths of sound waves, any electrons' heat and a film's interfaces are left out.", "known_error": "It usually reads low, and it failed its check on films. For about 55 bulk oxide glasses at room temperature, it gave a median 0.8 of the measured value, and 0.65 to 1.1 for eight in ten. About a quarter of those were measured as diffusivities, which we multiplied by our own heat capacities. For 19 oxide and nitride films the median was 0.8 too, but that range was 0.5 to 1.6, and it predicted the changes between one laboratory's films no better than assuming none. In–Zn and In–Ga–Zn oxides read 0.45 to 0.75, and no oxide of Hf or Zr could be checked. Other temperatures are nearly unchecked, and the cold values can be much lower still, as Si₃N₄'s was at 100 K.", "at_300_k_w_per_m_k": 0.904, "along_x_y_and_z_at_300_k_w_per_m_k": [0.896, 0.916, 0.9], "by_temperature_w_per_m_k": {"100 K": 0.434, "150 K": 0.614, "200 K": 0.744, "250 K": 0.837, "300 K": 0.904, "400 K": 0.988, "500 K": 1.04, "600 K": 1.06}}, "dielectric_response": {"method": "Perturbation theory in r²SCAN+rVV10 by our DFT code, on a shifted 2×2×2 mesh, with the ions' part from the harmonic modes at Γ. One soft mode can dominate that part in a cell.", "known_error": "These weren't themselves checked against measurements. In 356 oxide cells both constants were a median 2% above those of a method in VASP, whose static constant erred by about 25% against measured oxides. That one was 1.6 to 1.8 times too high for five of nine films with much La or Zr, and only 0.4 to 0.6 of the four highest measured constants, those of Nb₂O₅, SrTa₂O₆, LaLuO₃ and a bismuth borate.", "electronic_dielectric_constant": 3.94, "static_dielectric_constant": 13.4, "mean_born_charges_e": {"Al": 2.96, "Mg": 2.07, "O": -2.04, "Sn": 4.11}}, "run_times": ["r²SCAN+rVV10 relaxation, perturbation theory with a field and Allen–Feldman sums in our DFT code (103 atoms): 542 s on 16 vCPUs (AMD EPYC)."]}